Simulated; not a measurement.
{"material": "amorphous SiO₂/largely crystalline HfO₂ with an oxide layer of 50% P and 50% Zr", "family": "dipole layers between amorphous silica and largely crystalline hafnia", "design": {"dopant": "Zr", "codopant": "P", "share": 50}, "added_cations_1e14_per_cm2": {"P": 3.63, "Zr": 3.63}, "method": "Learned potentials made this structure. NEP89 quenched the two films, and PET-MAD relaxed them, and then, with every mass set to 25 u, melted the middle of the stack at 5000 K, held it at 3200 K for 4.5 ps, cooled it to 1400 K in 9 ps and then to 100 K, and relaxed it. r²SCAN at 500 eV (PAW, Γ point, dipole correction) then relaxed it for up to 12 steps, towards 0.12 eV/Å. Atoms tagged 0 stayed where the potentials put them, and those tagged 2 moved as one body. The undoped stacks' and crystalline oxides' values were calculated beforehand in the DFT code, with the same PAW files. A threshold shift is the vacuum step of a blank, which is the same stack with a layer of HfO₂, less this stack's. In trials with P alone, no chain of bonds joined the silica to the hafnia in 3 of 16 cells. The shift of such a cell is that of two separate faces with the oxide between them, and not of a bonded gate stack.", "check_against_measurements": "This method missed its check: for six elements, differences between mean shifts were 0.32 V off, where 0.25 was allowed and predicting no change gives 0.44. That supports a large change's direction, and not its size. The other quantities are unchecked. No measured shift was compared for P. No measured shift was compared for Zr.", "limits": "There is no silicon channel, gate metal or fixed charge, and the layer was put at the interface by hand. The potentials have no explicit long-range electrostatics. PET-MAD's energies favour large dipoles more than r²SCAN's do, so it probably exaggerates differences between layers. The slab's free faces can set its gap. The melt's height is fixed by an assumed volume for each oxide, which the added thickness mostly repeats.", "note": "This is one small glass. Its step scatters from glass to glass by 0.6 to 1.2 V, depending on the layer, so only the mean of many is a prediction. A state's shares are as the DFT code divides it among the atoms, and another division would give other shares.", "zero_of_the_shifts": "The blank only adds HfO₂ to HfO₂, which should shift nothing, yet its vacuum step lies 0.26 ± 0.05 V from that of the stack with no layer, for an unknown cause. So the zero of these shifts is unsure by about that much, and those from the blank were mostly more negative than the measured ones.", "threshold_shift_of_all_cells_V": {"mean": -0.347, "standard_error": 0.082, "cells": 127, "mean_from_the_stack_with_no_layer": -0.082}, "r2SCAN": {"vacuum_step_hafnia_less_silica_eV": -1.95, "slab_gap_eV": 4.311, "highest_filled_state_shares": {"Si": 0.0, "O": 0.94, "Hf": 0.06, "P": 0.0, "Zr": 0.0}, "lowest_empty_state_shares": {"Si": 0.0, "O": 0.4, "Hf": 0.6, "P": 0.0, "Zr": 0.0}, "threshold_shift_V": -0.452, "largest_force_left_eV_per_angstrom": 0.116, "dopants": {"P": {"effective_coordination_number": 3.97, "oxygen_bond_angstrom": 1.535, "share_of_its_oxygens_on_Si": 0.12, "share_of_its_oxygens_on_Hf": 0.5}, "Zr": {"effective_coordination_number": 5.09, "oxygen_bond_angstrom": 2.067, "share_of_its_oxygens_on_Si": 0.44, "share_of_its_oxygens_on_Hf": 0.22}}, "Si_O_Si_bridges": 40, "oxygens_on_one_Si": 16, "O_O_bonds": 0}, "structure_from_the_learned_potentials": {"cell_angstrom": [10.5, 10.5, 30.0], "elements": "Si O O O O O Si Si Si O O Si O O O O Si O Si O O Si Si O O O Si O O Si O O Si Si O Si O Si O O Si Si Si O O O O O Si O O O O O O O O O Si O O O Si O Si O Si O O O Si O Hf Hf Hf O O O O O O O O O O O O Hf Hf Hf O O Hf Hf Hf O Hf Hf O Hf Hf O O O O O Hf O O O Hf Hf O Hf O O O Hf O Hf O O O O O O O O Hf O O O O O O Hf Hf Hf O Hf O O O O O P P O O O Zr O O O O O O O O O O Zr O Zr Zr O P O O P", "tags": "11100010111010010101100000010100011110001100100101010010101101101001010122221122211221111112112221212121112211112111221221111222221221212221112211111111111111111111111111", "positions_angstrom": [[9.781, 6.107, 10.921], [9.167, 5.056, 9.87], [3.719, 1.562, 10.658], [1.648, 9.165, 5.714], [3.771, 7.743, 5.336], [7.476, 1.032, 5.977], [9.529, 1.192, 15.716], [8.667, 5.42, 8.39], [4.174, 1.5, 17.253], [1.19, 0.637, 12.943], [5.394, 3.638, 11.235], [5.131, 8.196, 6.123], [9.876, 9.46, 11.998], [7.151, 5.95, 8.27], [3.136, 3.356, 7.28], [5.65, 6.004, 12.446], [9.757, 3.975, 6.368], [9.134, 5.7, 12.338], [4.71, 3.02, 7.252], [4.182, 10.498, 12.586], [2.056, 4.438, 9.381], [0.182, 9.459, 6.33], [2.316, 7.725, 6.033], [6.136, 0.165, 8.0], [9.752, 8.157, 5.993], [8.655, 4.036, 7.557], [6.038, 0.501, 6.44], [2.15, 9.854, 10.962], [9.465, 2.635, 5.563], [2.38, 5.64, 10.47], [4.958, 1.707, 6.314], [1.26, 6.576, 5.613], [10.224, 6.617, 6.178], [3.655, 10.479, 11.027], [9.124, 2.76, 16.09], [5.124, 2.364, 10.331], [7.702, 8.413, 12.717], [5.891, 5.716, 7.282], [1.317, 1.88, 8.581], [0.708, 3.971, 7.085], [6.242, 10.371, 9.625], [4.74, 4.658, 12.324], [0.189, 0.71, 8.74], [9.818, 6.382, 7.749], [10.086, 7.47, 14.08], [0.458, 9.828, 7.906], [9.933, 0.17, 5.614], [6.33, 1.275, 10.437], [9.016, 1.282, 6.331], [0.899, 6.151, 10.947], [6.062, 6.858, 6.108], [10.493, 0.611, 10.322], [9.345, 1.273, 7.951], [4.539, 5.926, 8.173], [4.785, 9.71, 10.118], [2.402, 7.455, 7.643], [9.114, 7.532, 10.504], [9.585, 5.311, 5.44], [0.694, 10.387, 11.601], [3.248, 5.034, 11.704], [4.741, 8.423, 7.694], [5.777, 9.555, 14.319], [8.503, 8.778, 11.32], [5.104, 2.772, 8.796], [9.696, 5.926, 13.825], [5.697, 9.625, 5.617], [1.774, 3.389, 8.15], [3.206, 6.984, 9.947], [5.662, 4.224, 6.682], [4.764, 3.884, 13.739], [3.788, 7.325, 8.45], [7.511, 9.515, 10.228], [4.397, 4.498, 24.224], [7.897, 9.751, 24.242], [6.146, 1.834, 23.127], [7.897, 0.719, 22.85], [2.524, 7.342, 21.005], [3.861, 2.236, 18.73], [6.148, 8.457, 24.611], [4.398, 3.246, 22.639], [7.9, 8.5, 22.657], [2.733, 4.516, 20.54], [1.965, 3.163, 13.964], [6.144, 5.646, 24.656], [6.143, 0.4, 24.663], [8.603, 8.974, 18.645], [0.812, 5.157, 18.969], [4.274, 3.158, 20.507], [2.966, 5.847, 18.968], [4.564, 4.357, 15.69], [6.557, 6.543, 18.301], [4.397, 0.718, 22.842], [10.285, 3.89, 17.43], [0.901, 3.542, 20.566], [4.396, 9.753, 24.239], [0.896, 0.72, 22.843], [0.896, 4.5, 24.229], [8.111, 3.068, 20.522], [4.399, 8.498, 22.655], [7.894, 10.005, 20.27], [7.895, 4.498, 24.227], [3.543, 4.964, 17.385], [2.646, 0.403, 24.66], [5.612, 6.079, 15.31], [5.888, 7.04, 20.768], [3.068, 0.325, 17.459], [2.648, 7.088, 23.136], [9.643, 3.206, 24.602], [9.689, 4.557, 20.825], [2.906, 5.367, 14.8], [4.234, 8.606, 20.456], [0.774, 8.722, 20.636], [9.65, 8.459, 24.612], [9.483, 6.044, 19.53], [9.177, 5.659, 17.509], [8.545, 0.538, 16.83], [7.897, 5.974, 22.844], [9.646, 1.837, 23.131], [7.719, 1.252, 19.392], [9.648, 7.09, 23.137], [2.648, 5.647, 24.657], [2.545, 9.857, 20.245], [9.767, 9.912, 20.966], [9.764, 2.1, 21.052], [2.523, 1.999, 20.906], [2.648, 3.207, 24.594], [0.892, 3.246, 22.645], [9.648, 0.402, 24.664], [2.647, 1.836, 23.125], [7.896, 3.247, 22.642], [0.237, 7.766, 18.711], [9.646, 5.647, 24.657], [0.898, 5.971, 22.843], [9.814, 7.263, 21.024], [0.897, 8.497, 22.655], [2.036, 0.895, 19.026], [0.896, 9.753, 24.238], [6.147, 7.089, 23.135], [6.145, 3.205, 24.596], [7.469, 2.078, 17.453], [5.933, 9.676, 20.418], [6.125, 2.502, 20.969], [4.398, 5.972, 22.838], [2.647, 8.459, 24.609], [6.468, 3.919, 16.624], [4.338, 9.573, 13.842], [10.018, 8.979, 17.977], [0.652, 1.175, 15.89], [7.503, 7.721, 15.361], [0.641, 5.179, 13.727], [7.406, 5.812, 16.366], [3.916, 7.564, 18.828], [4.063, 8.112, 13.459], [1.04, 4.273, 15.989], [0.41, 10.141, 18.509], [5.724, 1.175, 17.197], [8.651, 5.31, 14.867], [8.602, 3.409, 18.566], [7.478, 5.226, 20.139], [9.97, 8.828, 16.486], [3.337, 10.151, 14.833], [8.87, 8.911, 14.548], [3.691, 2.366, 15.955], [2.112, 1.27, 14.604], [6.011, 7.394, 13.795], [5.019, 4.992, 19.65], [6.216, 5.994, 19.675], [9.157, 0.422, 14.364], [0.841, 2.563, 18.722], [1.689, 4.52, 14.614]]}, "structure_after_r2SCAN": {"cell_angstrom": [10.5, 10.5, 30.0], "elements": "Si O O O O O Si Si Si O O Si O O O O Si O Si O O Si Si O O O Si O O Si O O Si Si O Si O Si O O Si Si Si O O O O O Si O O O O O O O O O Si O O O Si O Si O Si O O O Si O Hf Hf Hf O O O O O O O O O O O O Hf Hf Hf O O Hf Hf Hf O Hf Hf O Hf Hf O O O O O Hf O O O Hf Hf O Hf O O O Hf O Hf O O O O O O O O Hf O O O O O O Hf Hf Hf O Hf O O O O O P P O O O Zr O O O O O O O O O O Zr O Zr Zr O P O O P", "tags": "11100010111010010101100000010100011110001100100101010010101101101001010122221122211221111112112221212121112211112111221221111222221221212221112211111111111111111111111111", "positions_angstrom": [[9.728, 6.135, 10.893], [9.165, 5.043, 9.861], [3.643, 1.568, 10.592], [1.648, 9.165, 5.714], [3.771, 7.743, 5.336], [7.476, 1.032, 5.977], [9.279, 1.211, 15.66], [8.667, 5.42, 8.39], [3.907, 1.517, 17.205], [1.055, 0.6, 12.97], [5.305, 3.615, 11.258], [5.131, 8.196, 6.123], [9.789, 9.441, 11.983], [7.151, 5.95, 8.27], [3.136, 3.356, 7.28], [5.541, 5.993, 12.415], [9.757, 3.975, 6.368], [8.972, 5.768, 12.267], [4.71, 3.02, 7.252], [4.09, 10.571, 12.559], [2.021, 4.454, 9.372], [0.182, 9.459, 6.33], [2.316, 7.725, 6.033], [6.136, 0.165, 8.0], [9.752, 8.157, 5.993], [8.655, 4.036, 7.557], [6.038, 0.501, 6.44], [2.078, 9.86, 10.968], [9.465, 2.635, 5.563], [2.32, 5.661, 10.455], [4.958, 1.707, 6.314], [1.26, 6.576, 5.613], [10.224, 6.617, 6.178], [3.579, 10.497, 10.995], [8.84, 2.778, 15.999], [5.066, 2.358, 10.325], [7.588, 8.397, 12.646], [5.891, 5.716, 7.282], [1.317, 1.88, 8.581], [0.708, 3.971, 7.085], [6.182, 10.375, 9.616], [4.622, 4.65, 12.31], [0.189, 0.71, 8.74], [9.818, 6.382, 7.749], [9.942, 7.418, 14.09], [0.458, 9.828, 7.906], [9.933, 0.17, 5.614], [6.257, 1.26, 10.46], [9.016, 1.282, 6.331], [0.843, 6.181, 10.943], [6.062, 6.858, 6.108], [10.446, 0.61, 10.316], [9.345, 1.273, 7.951], [4.539, 5.926, 8.173], [4.718, 9.711, 10.107], [2.402, 7.455, 7.643], [9.072, 7.553, 10.436], [9.585, 5.311, 5.44], [0.614, 10.374, 11.601], [3.144, 5.034, 11.702], [4.741, 8.423, 7.694], [5.637, 9.57, 14.288], [8.426, 8.768, 11.273], [5.104, 2.772, 8.796], [9.489, 5.9, 13.776], [5.697, 9.625, 5.617], [1.774, 3.389, 8.15], [3.186, 6.984, 9.944], [5.662, 4.224, 6.682], [4.594, 3.916, 13.744], [3.788, 7.325, 8.45], [7.454, 9.517, 10.188], [4.048, 4.524, 24.134], [7.548, 9.777, 24.153], [5.797, 1.86, 23.038], [7.548, 0.745, 22.76], [2.181, 7.375, 20.91], [3.563, 2.236, 18.67], [5.799, 8.483, 24.522], [4.048, 3.272, 22.55], [7.551, 8.526, 22.567], [2.408, 4.547, 20.452], [1.788, 3.111, 13.905], [5.795, 5.672, 24.567], [5.794, 0.426, 24.574], [8.312, 8.979, 18.551], [0.48, 5.171, 18.898], [3.95, 3.198, 20.429], [2.619, 5.898, 18.895], [4.316, 4.423, 15.655], [6.299, 6.576, 18.251], [4.048, 0.744, 22.752], [10.004, 3.899, 17.348], [0.572, 3.576, 20.485], [4.047, 9.779, 24.15], [0.547, 0.746, 22.753], [0.547, 4.526, 24.14], [7.78, 3.094, 20.438], [4.05, 8.524, 22.566], [7.576, 10.016, 20.177], [7.546, 4.524, 24.138], [3.23, 5.008, 17.333], [2.297, 0.429, 24.57], [5.359, 6.147, 15.263], [5.566, 7.051, 20.701], [2.76, 0.368, 17.347], [2.299, 7.114, 23.047], [9.294, 3.232, 24.513], [9.362, 4.591, 20.751], [2.632, 5.359, 14.726], [3.901, 8.646, 20.368], [0.445, 8.763, 20.549], [9.3, 8.485, 24.523], [9.149, 6.062, 19.451], [8.907, 5.675, 17.42], [8.302, 0.568, 16.794], [7.548, 6.0, 22.754], [9.297, 1.863, 23.042], [7.398, 1.274, 19.321], [9.299, 7.116, 23.048], [2.299, 5.673, 24.568], [2.234, 9.898, 20.164], [9.426, 9.933, 20.907], [9.43, 2.132, 20.964], [2.19, 2.033, 20.821], [2.299, 3.233, 24.505], [0.543, 3.272, 22.556], [9.298, 0.428, 24.574], [2.298, 1.862, 23.036], [7.547, 3.273, 22.553], [-0.05, 7.782, 18.63], [9.297, 5.673, 24.568], [0.549, 5.997, 22.754], [9.486, 7.29, 20.93], [0.548, 8.523, 22.566], [1.738, 0.933, 18.94], [0.547, 9.779, 24.149], [5.798, 7.115, 23.046], [5.796, 3.231, 24.507], [7.195, 2.097, 17.374], [5.615, 9.679, 20.335], [5.79, 2.531, 20.884], [4.049, 5.998, 22.749], [2.298, 8.485, 24.52], [6.2, 3.971, 16.578], [4.209, 9.614, 13.787], [9.737, 9.001, 17.911], [0.397, 1.206, 15.888], [7.332, 7.719, 15.273], [0.377, 5.051, 13.646], [7.164, 5.847, 16.294], [3.622, 7.585, 18.757], [3.931, 8.17, 13.338], [0.8, 4.221, 15.923], [0.109, 10.162, 18.471], [5.453, 1.182, 17.153], [8.398, 5.305, 14.786], [8.319, 3.429, 18.486], [7.148, 5.228, 20.079], [9.735, 8.869, 16.42], [3.19, 10.148, 14.783], [8.726, 8.892, 14.47], [3.457, 2.414, 15.919], [1.922, 1.254, 14.658], [5.847, 7.415, 13.721], [4.708, 5.014, 19.565], [5.902, 6.014, 19.604], [8.943, 0.411, 14.32], [0.539, 2.586, 18.647], [1.453, 4.458, 14.546]]}, "run_times": ["melt and quench of 2 cells with the learned potential PET-MAD, 64 runs (170 atoms): 2,089 to 5,265 s each on 4 vCPUs (AMD EPYC, Intel Xeon).", "r²SCAN relaxation, 128 runs (170 atoms): 126 to 1,198 s each on 16 vCPUs (AMD EPYC, Intel Xeon).", "HSE06 single point, 4 runs (170 atoms): 763 to 935 s each on 16 vCPUs (Intel Xeon)."]}